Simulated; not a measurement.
{"formula": "C2H3CuN4S", "space_group": "P2_1/c", "property": "Seebeck coefficient against doping and temperature", "of": {"carriers": "holes"}, "method": {"name": "Boltzmann equation at a constant relaxation time, on r²SCAN's bands with spin–orbit coupling and without rVV10", "program": "The DFT code and BoltzTraP2 26.3.1", "known_error": "In our only tests with gaps over 1 eV in r²SCAN, on three oxides and TiCoSb, whose gaps reach 2.2 eV, it fell short of all 14 measured coefficients, typically by a third. Our checks add no k-points between the lines that a note describes, so a value can occasionally be off by several times what they show, above all where many bands cross near an edge, as in a supercell."}, "notes": ["Each mass is that of one parabolic band with as many holes and the same conductivity or Seebeck coefficient.", "While one sign of carrier conducts, the coefficient depends on how the relaxation time changes with energy, and not on its length. The second set of values has scattering in proportion to the density of states, which in doped crystals missed measurements by more, nearly always falling short, and sometimes had the wrong sign.", "The highest power factor is sought among the dopings of 10¹⁷ to 10²¹ per cm³ that give the coefficient the carriers' own sign, and leave the Fermi level within 0.5 eV of the gap.", "Doping only moves the Fermi level in the static crystal's bands, which is crude at 10²¹ per cm³. Phonon drag and polarons are left out, and whether the crystal can be so doped or so heated isn't calculated.", "The remaining notes are on the crystal's structure and ground state.", "r²SCAN+rVV10 puts Cu's and Ag's filled d levels too high, so such a compound's gap is typically 0.6 to 1.1 eV too narrow, and can close."], "caution": "Some of these results are doubtful; see the notes after them.", "structure": {"cell": {"a": 8.516, "b": 4.867, "c": 11.864, "beta": 113.51}, "sites": [["Cu", "4e", 0.0162, 0.0057, 0.3436], ["C", "4e", 0.2009, 0.498, 0.6498], ["C", "4e", 0.4381, 0.2397, 0.6164], ["N", "4e", 0.1067, 0.7169, 0.5932], ["N", "4e", 0.1546, 0.7161, 0.0005], ["N", "4e", 0.274, 0.6232, 0.4986], ["N", "4e", 0.3054, 0.0551, 0.091], ["H", "4e", 0.42, 0.1361, 0.5309], ["H", "4e", 0.4251, 0.0945, 0.6817], ["H", "4e", 0.4364, 0.662, 0.3468], ["S", "4e", 0.1938, 0.1953, 0.2693]], "relaxed_in": "r²SCAN+rVV10", "starting_structure": "a measured one from the Crystallography Open Database"}, "values": {"net_doping_per_cm3": [1e+18, 1e+19, 1e+20, 1e+21], "seebeck_coefficient_microvolt_per_K": {"300 K": [799, 600, 401, 199], "600 K": [839, 640, 442, 242], "900 K": [865, 667, 468, 269]}, "seebeck_coefficient_with_scattering_by_density_of_states_microvolt_per_K": {"300 K": [817, 618, 420, 220], "600 K": [884, 686, 488, 291], "900 K": [922, 724, 526, 328]}, "seebeck_coefficient_by_axis_microvolt_per_K": {"best conducting": {"300 K": [null, null, null, null], "600 K": [null, null, null, null], "900 K": [null, null, null, null]}, "second": {"300 K": [802, 603, 405, 204], "600 K": [857, 659, 460, 262], "900 K": [886, 687, 489, 290]}, "third": {"300 K": [null, null, null, null], "600 K": [null, null, null, null], "900 K": [null, null, null, null]}}, "conductivity_over_relaxation_time_1e18_per_ohm_m_s": {"300 K": [null, null, null, null], "600 K": [null, null, null, null], "900 K": [null, null, null, null]}, "conductivity_over_relaxation_time_by_axis_1e18_per_ohm_m_s": {"best conducting": {"300 K": [null, null, null, null], "600 K": [null, null, null, null], "900 K": [null, null, null, null]}, "second": {"300 K": [0.0011, 0.011, 0.11, 1.0], "600 K": [0.00079, 0.0079, 0.079, 0.76], "900 K": [0.00069, 0.0069, 0.069, 0.67]}, "third": {"300 K": [null, null, null, null], "600 K": [null, null, null, null], "900 K": [null, null, null, null]}}, "fermi_level_below_the_valence_band_top_eV": {"300 K": [-0.2, -0.15, -0.09, -0.02], "600 K": [-0.44, -0.32, -0.2, -0.08], "900 K": [-0.69, -0.51, -0.33, -0.14]}, "conductivity_mass_in_electron_masses": {"300 K": [null, null, null, null], "600 K": [null, null, null, null], "900 K": [null, null, null, null]}, "seebeck_mass_in_electron_masses": {"300 K": [11, 11, 11, 9.5], "600 K": [7.3, 7.3, 7.2, 6.9], "900 K": [5.9, 5.9, 5.9, 5.7]}, "highest_power_factor_over_relaxation_time_1e10_W_per_m_K2_s": {"300 K": null, "600 K": null, "900 K": null}, "doping_at_that_power_factor_per_cm3": {"300 K": null, "600 K": null, "900 K": null}, "seebeck_coefficient_at_that_power_factor_microvolt_per_K": {"300 K": null, "600 K": null, "900 K": null}, "gap_of_these_bands_eV": 2.24}, "ground_state": {"method": "r²SCAN+rVV10", "program": "dft", "energy_above_hull_meV_per_atom": 286, "magnetic_order": "none"}, "notes_on_the_results": {"notes": ["The holes are so heavy that they may hop rather than move in bands, which the calculation assumes.", "The bands have a gap of 2.24 eV, against a gap of 2.25 eV without spin–orbit coupling.", "Within 0.3 eV of their top, the valence bands have maxima at the zone-boundary point k = (0.5, 0.5, −0.5) (one valley, shared by 2 bands), at the zone-boundary point k = (0, 0.5, 0) (one valley, shared by 2 bands, 0.09 eV lower) and at the zone-boundary point k = (0.5, 0.5, 0) (one valley, 0.28 eV lower). Here k is in the reciprocal axes of the conventional cell. Valleys with a barrier of under 15 meV between them count as one. Where two bands cross, the interpolation can make the crossing look like a valley.", "The sums count the calculated bands' states within 1.2 eV of the band edges, with BoltzTraP2's limit on the Fermi function's argument (fd._FD_XMAX) set to 60. For the second set, our script finds the mean squared velocity at each energy in bins of 0.005 meV, on up to eight randomly shifted k-meshes.", "BoltzTraP2 interpolated the bands from 150 k-points that symmetry leaves distinct, and misses further points near the edges by about 2 meV. The crystal's lattice planes lie up to 10.9 Å apart, so each k-point near a band edge was put on a line of 12 across the zone, at right angles to those planes. As a check, the sums were repeated with lines of half as many, and with a Fourier series that is smoother from one line to the next, each time with other random shifts. That changes the given tables of Seebeck coefficients and conductivities by 2% or less, with a coefficient's size taken as at least 86 μV/K and at most 500. Any that it changes by over 5%, or doesn't give, is null, as is an axis's coefficient wherever its conductivity is. So is any mass or power factor that rests on one, or itself changes by over 10%, or whose best doping isn't settled.", "The values without an axis are for grains of all orientations side by side. In so low a symmetry the axes are the conductivity's principal ones, which are found anew at each doping and temperature. It can conduct under 5% as well along the third as it does at best, so the coefficient there is of little use.", "The remaining notes are on the crystal's structure and ground state.", "Its volume ends 6% smaller than in the measured structure from which it began. The calculation leaves out thermal and zero-point expansion."]}, "run_times": {"this_property": ["r²SCAN single point (44 atoms, 24 k-points): 13 s on 4 vCPUs (AMD EPYC).", "r²SCAN single point (44 atoms, 96 k-points): 25 s on 16 vCPUs (AMD EPYC).", "r²SCAN single point with band energies, 2 runs (44 atoms, 24 k-points): 14 s (bands at 41 k-points) and 19 s (bands at 57 k-points) on 16 vCPUs (AMD EPYC).", "r²SCAN+SOC single point with band energies, 2 runs (44 atoms, 24 k-points): 52 s (bands at 33 k-points) and 52 s (bands at 45 k-points) on 16 vCPUs (Intel Xeon).", "r²SCAN+SOC single point with band energies (44 atoms, 24 k-points, bands at 118 k-points): 5.7 min on 16 vCPUs (Intel Xeon).", "BoltzTraP2, band interpolation and Boltzmann transport, 3 runs (44 atoms, 23 bands): from 14 s (78 irreducible k-points) to 18 s (150 irreducible k-points) on 4 vCPUs (AMD EPYC), summing to 47 s.", "BoltzTraP2, band interpolation and search for valleys (44 atoms, 23 bands, 38 irreducible k-points): 2 s on 4 vCPUs (Intel Xeon).", "Together these used 2.3 vCPU-hours."]}}